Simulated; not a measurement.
{"formula": "VO2", "space_group": "Cc", "property": "electric field gradients and quadrupole couplings", "method": {"name": "r²SCAN+U (U = 1 eV on V)", "program": "dft", "known_error": "In our tests on 74 crystals, none a known magnet or with a U, 83 quadrupole couplings lay typically 10% from the measured ones, but small ones can be far off, and in four salts with nearly degenerate d orbitals Fe's Mössbauer splittings were mostly 1.6 to 3 times too large."}, "notes": ["The gradients are for atoms at rest. Vzz is the tensor's principal value of largest size. A coupling is the size of eQVzz/h, for the isotope's tabulated quadrupole moment Q (Stone, IAEA, INDC(NDS)-0833, 2021). A site's number counts its element's sites in the structure's order.", "The gradients are those of the magnetic state, whose order, uneven filling of the orbitals or slight distortion can give a site a gradient or an asymmetry that the structure's symmetry forbids. Where it makes a site's atoms differ, the largest is given. An NQR line leaves out the hyperfine field of that order, which would split it.", "The remaining notes are on the crystal's structure and ground state.", "r²SCAN+U can choose the wrong magnetic order, or give one to a crystal that really has none.", "A U can give moments to a compound with one d electron that really has none, as it does the metal SrVO₃, and VO₂, whose ions really pair."], "caution": "Some of these results are doubtful; see the notes after them.", "values": {"sites": {"V1": {"Vzz_1e21_V_per_m2": 5.74, "asymmetry": 0.3, "Vzz_axis": "at 21° to its shortest bond (to O)", "isotope": "51V", "quadrupole_coupling_size_MHz": 7.22, "highest_NQR_line_MHz": 1.53}, "V2": {"Vzz_1e21_V_per_m2": -6.42, "asymmetry": 0.7, "Vzz_axis": "at 75° to its shortest bond (to O)", "isotope": "51V", "quadrupole_coupling_size_MHz": 8.07, "highest_NQR_line_MHz": 1.64}, "V3": {"Vzz_1e21_V_per_m2": 7.52, "asymmetry": 0.43, "Vzz_axis": "towards a neighbouring O", "isotope": "51V", "quadrupole_coupling_size_MHz": 9.46, "highest_NQR_line_MHz": 1.99}, "O1": {"Vzz_1e21_V_per_m2": 1.87, "asymmetry": 1.0, "isotope": "17O", "quadrupole_coupling_size_MHz": 1.15, "highest_NQR_line_MHz": 0.306}, "O2": {"Vzz_1e21_V_per_m2": -2.73, "asymmetry": 0.27, "isotope": "17O", "quadrupole_coupling_size_MHz": 1.69, "highest_NQR_line_MHz": 0.499}, "O3": {"Vzz_1e21_V_per_m2": 3.27, "asymmetry": 0.42, "isotope": "17O", "quadrupole_coupling_size_MHz": 2.02, "highest_NQR_line_MHz": 0.588}, "O4": {"Vzz_1e21_V_per_m2": 2.55, "asymmetry": 0.75, "isotope": "17O", "quadrupole_coupling_size_MHz": 1.58, "highest_NQR_line_MHz": 0.435}, "O5": {"Vzz_1e21_V_per_m2": -1.75, "asymmetry": 0.86, "isotope": "17O", "quadrupole_coupling_size_MHz": 1.08, "highest_NQR_line_MHz": 0.294}, "O6": {"Vzz_1e21_V_per_m2": -1.17, "asymmetry": 0.38, "isotope": "17O", "quadrupole_coupling_size_MHz": 0.727, "highest_NQR_line_MHz": 0.212}}}, "structure": {"cell": {"a": 5.531, "b": 8.154, "c": 9.052, "beta": 91.67}, "sites": [["V", "4a", 0, 0.0716, 0], ["V", "4a", 0.0132, 0.4318, 0.9934], ["V", "4a", 0.24, 0.2387, 0.2544], ["O", "4a", 0.0513, 0.2528, 0.8625], ["O", "4a", 0.1734, 0.0766, 0.37], ["O", "4a", 0.1848, 0.4174, 0.3799], ["O", "4a", 0.3185, 0.0775, 0.0889], ["O", "4a", 0.3222, 0.4198, 0.0937], ["O", "4a", 0.4518, 0.2496, 0.6291]], "relaxed_in": "r²SCAN+U (U = 1 eV on V)", "starting_structure": "a calculated one from the Alexandria database"}, "ground_state": {"method": "r²SCAN+U", "program": "dft", "energy_above_hull_meV_per_atom": 80, "magnetic_order": "ferromagnetic"}, "notes_on_the_results": {"notes": ["By Löwdin's projections, V1's d orbitals hold 3.16 electrons, and dxy + dx²−y² − (dxz + dyz)/2 − dz² is +0.52, with z along the axis of Vzz; V2's d orbitals hold 3.17 electrons, and dxy + dx²−y² − (dxz + dyz)/2 − dz² is −0.30, with z along the axis of Vzz; V3's d orbitals hold 3.16 electrons, and dxy + dx²−y² − (dxz + dyz)/2 − dz² is +0.50, with z along the axis of Vzz. These counts move charge from anions to cations, so they compare only between sites with like neighbours, and to about 0.03 electron. A positive imbalance makes Vzz more positive, but uneven p orbitals, which aren't counted, often outweigh it.", "Where the asymmetry is near 1, Vzz's sign and axis say little.", "The remaining notes are on the crystal's structure and ground state.", "The crystal lies 80 meV per atom above another structure of this formula, one from our own calculations in space group P2_1/c.", "Another structure of this formula, a measured one (COD 3000344) in space group P2_1/c, lies 71 meV per atom below the crystal.", "The electrons with a U may settle in several states, and this is the lowest that a search found in this cell."]}, "run_times": {"this_property": ["r²SCAN+U single point with electric field gradients (18 atoms, 192 k-points, spin-polarised): 44 s on 16 vCPUs (AMD EPYC).", "r²SCAN+U single point (18 atoms, 192 k-points, spin-polarised): 57 s on 16 vCPUs (AMD EPYC).", "Together these used 27 vCPU-minutes."]}}